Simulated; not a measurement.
{"formula": "ScCo4Zn", "space_group": "F-43m", "property": "relaxed structure and formation energy", "method": {"name": "r²SCAN", "program": "dft", "known_error": "On magnetic metals in our tests, it missed measured formation enthalpies by 0.08 eV per atom and volumes by 2% on average. Its competing phases and elements may have used one too. Put on one zero, their energies agreed within 0.13 meV per atom in nine of ten, but about one magnetic run in fifty ended in another state."}, "notes": ["A learned potential took the relaxation's first steps, and DFT finished it. No distortion of lower symmetry was looked for, except any that an order of spins or orbitals brings, so the crystal may be unstable against one.", "The hull is built from a list of measured and predicted phases of these elements, in the same method. Most of those were relaxed by a learned potential and then loosely by DFT, which in a few left the potential's cell as it was.", "In our tests the cohesive energies of 22 transition metals missed by 0.4 eV per atom on average, and a compound carries its elements' errors in proportion.", "The states at the Fermi level are averaged over about 0.1 eV.", "The formation energy is relative to hcp Sc (ferromagnetic in r²SCAN, unlike the real metal; the moments lower that metal by about 40 meV per Sc atom), ferromagnetic fcc Co (lower in r²SCAN than its usual form) and hcp Zn.", "Our list of phases has no other structure of this formula, so none was compared.", "r²SCAN puts the magnetic metals Cr, Fe and Co too low in energy beside many of their compounds, so one that has been made can seem unstable, most of all where that element is among its competing phases. In our tests, the formation energies of CoSb, Co₂P, Zr₂Co, HfCo₂, FeGe, FeSi and Cr₃Si lay about 0.1 to 0.2 eV per atom above measured ones, but those of Pt's alloys with Cr or Fe (CrPt₃, FePt, FePt₃ and Fe₃Pt) lay about as far below.", "r²SCAN can give a metal moments that are too large, or that the real one lacks, and can choose the wrong order."], "values": {"formation_energy_eV_per_atom": -0.16, "energy_above_hull_meV_per_atom": 12, "cohesive_energy_eV_per_atom": 4.23, "band_gap_eV": 0.0, "states_at_fermi_level_per_eV_per_atom": 0.98, "unenhanced_sommerfeld_coefficient_mJ_per_K2_per_mol_of_atoms": 2.31, "density_g_per_cm3": 7.44, "volume_Å3_per_atom": 12.88, "magnetic_order": "ferromagnetic", "kind_of_order_is_decided_in_this_method": true, "net_moment_μB_per_formula_unit": 5.88, "dimensions_of_bonding": 3, "is_polar": false, "nearest_neighbours_Å": {"Co–Co": 2.39, "Co–Zn": 2.8, "Sc–Co": 2.8}, "neighbours": {"Sc": "12 Co at 2.80 Å and 4 Zn at 2.93 Å", "Co": "6 Co at 2.39 Å, 3 Sc at 2.80 Å and 3 Zn at 2.80 Å [icosahedron]", "Zn": "12 Co at 2.80 Å and 4 Sc at 2.93 Å"}, "lowest_mixture_of_other_formulas": [{"formula": "Sc3Co8Zn", "space_group": "R3m", "share_of_atoms": 0.5, "formation_energy_eV_per_atom": -0.224, "structure_is_from": "OQMD"}, {"formula": "Co", "share_of_atoms": 0.333}, {"formula": "ScZn3", "space_group": "Pnma", "share_of_atoms": 0.167, "formation_energy_eV_per_atom": -0.359, "structure_is_by_analogy": true}], "energy_above_that_mixture_meV_per_atom": 12}, "structure": {"cell": {"a": 6.762}, "sites": [["Sc", "4a", 0, 0, 0], ["Co", "16e", 0.625, 0.625, 0.625], ["Zn", "4c", 0.25, 0.25, 0.25]], "relaxed_in": "r²SCAN", "before_relaxation": {"source": "a calculated one from the Open Quantum Materials Database", "space_group": "F-43m", "cell": {"a": 6.754}, "sites": [["Sc", "4a", 0, 0, 0], ["Co", "16e", 0.6245, 0.6245, 0.6245], ["Zn", "4c", 0.25, 0.25, 0.25]]}}, "notes_on_the_results": {"notes": ["The relaxed crystal is itself among the listed phases, one from OQMD."]}, "run_times": {"relaxation_and_ground_state": ["The learned potential PET-OMat, first guess at the structure, which DFT may not use (6 atoms): 9 s on 4 vCPUs (Intel Xeon).", "r²SCAN single point, 2 runs (6 atoms, spin-polarised): 9 s (5×5×5 k-mesh) and 17 s (432 k-points, light settings) on 4 vCPUs (AMD EPYC).", "r²SCAN relaxation (6 atoms, 8×8×8 k-mesh, spin-polarised, 5 steps): 19 s on 4 vCPUs (AMD EPYC).", "r²SCAN relaxation (12 atoms, 256 k-points, spin-polarised, 6 steps): 18 s on 16 vCPUs (AMD EPYC).", "r²SCAN single point, 10 runs: from 7 s (6 atoms, 432 k-points, light settings) to 46 s (12 atoms, 256 k-points, spin-polarised, light settings) on 4 vCPUs (AMD EPYC), summing to 3.5 min.", "r²SCAN single point (12 atoms, 784 k-points, spin-polarised): 19 s on 16 vCPUs (AMD EPYC).", "r²SCAN relaxation (6 atoms, 8×8×8 k-mesh, spin-polarised, 10 steps): 3.0 min on 16 vCPUs (AMD EPYC).", "r²SCAN single point with band energies (6 atoms, 11×11×11 k-mesh, bands at 108 k-points, spin-polarised): 28 s on 4 vCPUs (AMD EPYC).", "Together these used 78 vCPU-minutes."]}}